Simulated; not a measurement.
{"formula": "BaMg3In9", "space_group": "C2/m", "property": "plasma frequency and Fermi velocity", "method": {"name": "r²SCAN", "program": "The DFT code and BoltzTraP2 26.3.1", "known_error": "In our tests on 28 metals, its plasma frequencies missed the measured ones by 13% in the median and were mostly too high, most of all in the magnets Fe and FeSn, at 1.7 and 2.6 times the measured."}, "notes": ["BoltzTraP2 interpolated the bands from 11184 irreducible k-points. The sums over the Fermi surface are at 300 K, without spin–orbit coupling. The plasma frequency is Drude's, unscreened. All electrons are taken to have one mean free path λ, which isn't calculated. Correlations that make electrons heavier are left out."], "values": {"plasma_frequency_eV": 5.62, "rms_fermi_velocity_1e5_m_per_s": 8.95, "resistivity_times_mean_free_path_1e-16_ohm_m2": 14.7, "lowest_plasma_frequency_eV": 5.21, "highest_plasma_frequency_eV": 6.04, "resistivity_times_mean_free_path_along_best_axis_1e-16_ohm_m2": 13.4, "resistivity_times_mean_free_path_along_worst_axis_1e-16_ohm_m2": 16.6}, "structure": {"cell": {"a": 6.233, "b": 15.09, "c": 7.825, "beta": 112.13}, "sites": [["Ba", "2a", 0, 0, 0], ["Mg", "2d", 0, 0.5, 0.5], ["Mg", "4e", 0.25, 0.25, 0], ["In", "2c", 0, 0, 0.5], ["In", "8j", 0.1021, 0.3888, 0.2198], ["In", "8j", 0.1775, 0.1773, 0.3487]], "relaxed_in": "r²SCAN", "starting_structure": "a calculated one from the Alexandria database"}, "ground_state": {"method": "r²SCAN", "program": "dft", "energy_above_hull_meV_per_atom": 50, "magnetic_order": "none"}, "notes_on_the_results": {"notes": ["The plasma frequency is 6.04 eV along b, 5.58 normal to the bc plane and 5.21 along c, with a root mean square of 5.62. On their own k-mesh, these sums have 0.40 states per eV and atom at the Fermi level.", "The resistivity times λ is 13.4 × 10⁻¹⁶ Ω m² along b, 14.5 at 8° from the normal to the bc plane and 16.6 at 8° from c, with a harmonic mean of 14.7."]}, "run_times": {"this_property": ["r²SCAN single point with band energies, 18 runs (13 atoms, 160 k-points): from 19 s (bands at 77 k-points) to 89 s (bands at 320 k-points) on 16 vCPUs, summing to 17 min.", "BoltzTraP2, band interpolation and Boltzmann transport, 4 runs (13 atoms, 8 bands): from 9 s (223 irreducible k-points) to 21 s (1,425 irreducible k-points) on 4 vCPUs (AMD EPYC), summing to 52 s.", "BoltzTraP2, band interpolation and Boltzmann transport, 2 runs (13 atoms, 8 bands): 46 s (4,090 irreducible k-points) and 5.0 min (11,184 irreducible k-points) on 32 vCPUs (AMD EPYC).", "Together these used 7.6 vCPU-hours."]}}